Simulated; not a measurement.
{"formula": "Rb2CdSbH", "space_group": "P2_1/m", "property": "orbital make-up of the electronic states", "method": {"name": "r²SCAN+rVV10, with Löwdin's projections of the states", "program": "our DFT code", "known_error": "In our tests on 61 crystals, our DFT code and VASP agreed within 0.05 eV on a centre and 1 point on a share nine times in ten, but another choice of orbitals often changes a share by 10 to 60% of itself, and typically moves a centre by 0.1 eV, or by 0.3 for an early metal's d and 0.7 for a metal's p."}, "notes": ["Our DFT code projects the states on free atoms' orbitals, made orthogonal by Löwdin's method, and our own script averages over energy, so counts and shares are approximate.", "A shell's centre is the mean energy of the middle 80% of its filled states, over all its element's atoms, and its marks are the means around their 10% and 90% points. Its count includes its share of the bonds, so a formally empty shell has one too.", "In our tests against measurement (in arXiv:1505.05245 and arXiv:2007.11150), r²SCAN put the d states of Zn and Cd 1.6 to 3.2 eV too high.", "Energies are from the valence-band top, and states are counted down to −12 eV, or −17 for Rb 4p, Cd 4d, Sb 5s and Sb 5p. A shell may have gaps between its marks, so its centre is a mean and needn't be a level. Weight in a distant band can pull a mark far out, and the centre too.", "The shares of the highest filled and the lowest empty state are means over any states that are degenerate with them. Those within 0.3 eV can differ, since a flatter band nearby can outweigh that state.", "These states are calculated without spin–orbit coupling, which would split Rb 4p and Sb 5p.", "The remaining notes are on the crystal's structure and ground state.", "The gap in r²SCAN+rVV10 is typically 20 to 30% too narrow, by our tests."], "caution": "Some of these results are doubtful; see the notes after them.", "values": {"filled_shells": {"Rb 4p": {"electrons_per_atom": 6.0, "centre_eV": -11.71, "lower_mark_eV": -11.9, "upper_mark_eV": -11.6}, "Cd 4d": {"electrons_per_atom": 10.0, "centre_eV": -8.59, "lower_mark_eV": -9.0, "upper_mark_eV": -8.1}, "Sb 5s": {"electrons_per_atom": 1.8, "centre_eV": -7.91, "lower_mark_eV": -9.1, "upper_mark_eV": -5.8}, "Sb 5p": {"electrons_per_atom": 4.6, "centre_eV": -0.79, "lower_mark_eV": -2.7, "upper_mark_eV": -0.1}, "H 1s": {"electrons_per_atom": 1.6, "centre_eV": -3.28, "lower_mark_eV": -5.8, "upper_mark_eV": -0.9}}, "shares_within_0.3_eV_of_the_valence_band_top_percent": {"Sb 5p": 90, "Cd 4d": 1, "the rest": 8}, "shares_within_0.3_eV_of_the_conduction_band_bottom_percent": {"Sb 5s": 8, "Sb 5p": 7, "H 1s": 1, "the rest": 83}, "shares_of_the_highest_filled_state_percent": {"Sb 5p": 95, "Cd 4d": 1, "the rest": 5}, "shares_of_the_lowest_empty_state_percent": {"Sb 5s": 15, "Sb 5p": 9, "the rest": 75}}, "structure": {"cell": {"a": 7.515, "b": 4.746, "c": 9.85, "beta": 108.06}, "sites": [["Rb", "2e", 0.1838, 0.25, 0.4003], ["Rb", "2e", 0.2169, 0.25, 0.9576], ["Cd", "2e", 0.5517, 0.25, 0.7544], ["Sb", "2e", 0.6515, 0.25, 0.2905], ["H", "2e", 0.8123, 0.25, 0.8276]], "relaxed_in": "r²SCAN+rVV10", "starting_structure": "a calculated one from the Alexandria database"}, "ground_state": {"method": "r²SCAN+rVV10", "program": "our DFT code", "energy_above_hull_meV_per_atom": 14, "magnetic_order": "none"}, "notes_on_the_results": {"notes": ["The highest energy at which Rb 4p holds most of the states is −11.53 eV, and the next band begins 2.35 eV above that.", "The rest of the states lies in shells that aren't named, such as most elements' outer s, or in no orbital, as between the atoms. At the conduction-band bottom it is so large that the named shells are a poor description. Most metals' empty p shells aren't projected on, so their neighbours' counts and shares take in part of that weight."]}, "run_times": {"this_property": ["Our DFT code, r²SCAN+rVV10 single point with density of states (10 atoms, 72 k-points, 576-point k-mesh for the density of states): 53 s on 16 vCPUs (Intel Xeon)."]}}